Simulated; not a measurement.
{"reaction": "Te(iPr)2 → TeH(iPr) + propene", "what": "β-Hydride elimination from iPr in diisopropyltellurium, in the gas", "ligands": {"iPr": "isopropyl"}, "about": "Each species is calculated as one uncharged molecule in vacuum, in its lowest form found, whatever its form in a real solid, liquid or vapour. Molecules are chosen to fill series, and some have never been made.", "series": ["β-Hydride elimination from iPr in M(iPr)2, in the gas", "β-Hydride elimination from X in TeX2, in the gas"], "method": {"program": "The DFT code, in Gaussian basis sets, with all electrons and scalar relativity (X2C).", "structures": "Shapes, conformers and spins were searched with the learned potential OrbMol-v2. The lowest few of each spin were then relaxed in PBE0-D3(BJ), which also gave the harmonic vibrations. That used x2c-TZVPPall on C and H, and the energies' basis on other atoms.", "energies": "Single points on those structures, each with a search for lower electronic states, in x2c-TZVPPall (quadruple zeta from K on) with added diffuse functions, and with no counterpoise correction. Open shells are unrestricted, and so is a singlet where that lowers it. Each species has the spin that is lowest in ωB97M-V, which is the main method. ωB97M(2) is a double hybrid.", "CCSD(T)": "On restricted Hartree–Fock orbitals, in x2c-TZVPPall, plus MP2's change on going to x2c-QZVPPall with added diffuse functions. Hf to Hg instead have cc-pwCVTZ-PP and cc-pwCVQZ-PP, with core potentials. The valence is correlated, with any shells just under it, and the rest is frozen. It isn't extrapolated to a complete basis.", "thermal_terms": "An ideal gas at 1 bar, of rigid rotors with PBE0-D3(BJ)'s unscaled harmonic vibrations. The entropy of modes under about 100 cm⁻¹ is damped by Grimme's formula. Only one conformer counts, so entropies and free energies of floppy molecules are rough. All the methods share these terms, and the spin–orbit shift.", "charges_and_bond_orders": "Intrinsic charges and spin populations come from the DFT code's own form of intrinsic atomic orbitals, and bond orders are Wiberg–Mayer indices in similar orbitals.", "spin_orbit_coupling": "Its shift is that of self-consistent two-component PBE0, in a triple-zeta basis with spin–orbit core potentials on heavy atoms. A light degenerate radical has its first-order lowering instead, and a free F, Cl or Br atom has its hydride's shift plus that lowering (an atom's from the DFT code's built-in PBE atom)."}, "check_against_measurements": "This kind of step is unchecked, as the check had no such case. On 16 measured enthalpies of reductive elimination (of H2, CH4, SiH4 or a halogen, mostly from groups 13 and 14), ωB97M-V is off by a mean of 11 kJ/mol (3.7%), and passes the marks that were set beforehand.", "check_of_the_search": "Of 139 random reactions that were searched again, with 2.5 times the effort and other random starts, 0 of 263 species and 2 of 32 saddles came out over 4 kJ/mol lower. The largest fall in a barrier was 41 kJ/mol (13%). The reaction enthalpies moved by a mean of 0.1 kJ/mol (0.04%). That leaves out 1 whose repeat hadn't ended.", "products_less_reactants": {"enthalpy_at_298_K_kJ_per_mol": {"ωB97M-V": 88.6, "PBE0-D3(BJ)": 99.8, "r²SCAN-D4": 91.4, "ωB97M(2)": 93.6, "CCSD(T)": 91.6}, "agreement": "The 5 values agree on its sign. They span 11 kJ/mol, or 13% of ωB97M-V's.", "its_parts_kJ_per_mol": {"ωB97M-V electronic energy": 106.0, "spin–orbit shift": 0.2, "PBE0-D3(BJ) zero-point energy": -19.5, "heating to 298 K": 2.0}, "PBE0-D3(BJ)_entropy_at_298_K_J_per_mol_K": 189, "ωB97M-V_Gibbs_energy_at_1_bar_kJ_per_mol": {"298 K": 32, "500 K": -8, "700 K": -48}, "D3(BJ)_dispersion's_part_of_PBE0's_value_kJ_per_mol": 15.5}, "barrier": {"path": "One step, in the reactant's spin, in which a hydrogen moves from the ligand's β carbon to the centre, through a four-membered ring. No other mechanism was searched, and one may be faster.", "no_result": "The learned potential OrbMol-v2 found a saddle point, but neither PBE0-D3(BJ) nor ωB97M-V gave one from it that joins these reactants and products. That doesn't show that there is none."}, "species": [{"species": "Te(iPr)2", "name": "diisopropyltellurium", "formula": "C6H14Te", "spin": "singlet", "starts_relaxed": {"by the learned potential": 32, "by DFT, until clearly higher": 3}, "in_PBE0-D3(BJ)": {"bonds_to_the_centre": [{"ligand": "iPr", "count": 2, "distances_Å": {"Te–C": 2.166}, "bond_order": 0.94, "relaxed_force_constant_N_per_m": 192, "ligand's_intrinsic_charge_e": -0.1}], "angles_degrees": {"C–Te–C": [97]}, "centre's_charge_e": {"intrinsic": 0.2, "Bader": 0.34}, "dipole_moment_D": 1.64, "highest_filled_level_eV": -5.6, "orbital_gap_eV": 5.2, "zero_point_energy_kJ_per_mol": 491.5, "entropy_at_298_K_J_per_mol_K": 419, "strongest_harmonic_infrared_bands_[cm⁻¹,km/mol]": [[1175, 57], [1224, 58], [3030, 156], [3103, 72], [3127, 73]], "atoms_Å": "Te 0.000 0.000 0.000; C -1.734 -1.305 -2.172; C -0.291 -0.907 -1.945; C 0.207 0.071 -2.991; H -2.087 -2.022 -1.430; H -2.388 -0.432 -2.134; H -1.844 -1.769 -3.158; H 0.348 -1.792 -1.942; H 1.254 0.337 -2.836; H 0.116 -0.370 -3.989; H -0.382 0.991 -2.982; C -0.713 -1.226 2.643; C -0.816 -1.621 1.182; C -0.122 -2.935 0.892; H 0.331 -1.109 2.946; H -1.234 -0.290 2.851; H -1.154 -2.004 3.273; H -1.867 -1.679 0.896; H -0.211 -3.228 -0.155; H 0.941 -2.875 1.135; H -0.565 -3.734 1.497"}}, {"species": "TeH(iPr)", "name": "hydrido(isopropyl)tellurium", "formula": "C3H8Te", "spin": "singlet", "starts_relaxed": {"by the learned potential": 24, "by DFT, until clearly higher": 2}, "in_PBE0-D3(BJ)": {"bonds_to_the_centre": [{"ligand": "H", "count": 1, "distances_Å": {"Te–H": 1.659}, "bond_order": 0.99, "relaxed_force_constant_N_per_m": 271, "ligand's_intrinsic_charge_e": -0.03}, {"ligand": "iPr", "count": 1, "distances_Å": {"Te–C": 2.171}, "bond_order": 0.95, "relaxed_force_constant_N_per_m": 186, "ligand's_intrinsic_charge_e": -0.07}], "angles_degrees": {"C–Te–H": [94]}, "centre's_charge_e": {"intrinsic": 0.1, "Bader": 0.37}, "dipole_moment_D": 1.6, "highest_filled_level_eV": -6.04, "orbital_gap_eV": 5.3, "zero_point_energy_kJ_per_mol": 262.7, "entropy_at_298_K_J_per_mol_K": 343, "strongest_harmonic_infrared_bands_[cm⁻¹,km/mol]": [[1176, 33], [1226, 39], [2146, 50], [3027, 34], [3036, 30]], "atoms_Å": "Te 0.000 0.000 0.000; H -1.234 -0.753 -0.814; C 1.056 -0.027 -2.882; C 1.486 -0.486 -1.506; C 2.798 0.136 -1.069; H 0.923 1.056 -2.910; H 0.118 -0.489 -3.193; H 1.823 -0.294 -3.618; H 1.566 -1.573 -1.476; H 3.116 -0.218 -0.087; H 2.726 1.226 -1.033; H 3.585 -0.118 -1.787"}}, {"species": "propene", "name": "propene", "formula": "C3H6", "smiles": "C=CC", "spin": "singlet"}], "run_times": ["search over shapes, conformers and spins, with the learned potential OrbMol-v2, 3 runs (9 to 21 atoms): 18 to 123 s each on 4 vCPUs (AMD EPYC).", "PBE0-D3(BJ) relaxations and vibrations, in the DFT code (21 atoms): 241 s on 8 vCPUs (AMD EPYC).", "single points in four functionals, with PBE0's charges and bond orders, in the DFT code (21 atoms): 132 s on 8 vCPUs (AMD EPYC).", "PBE0-D3(BJ) relaxations and vibrations, in the DFT code, 2 runs (9 to 12 atoms): 12 to 150 s each on 4 vCPUs (AMD EPYC).", "single points in four functionals, with PBE0's charges and bond orders, in the DFT code, 2 runs (9 to 12 atoms): 27 to 85 s each on 4 vCPUs (AMD EPYC).", "PBE0 single points without and with spin–orbit coupling, in the DFT code (21 atoms): 13 s on 8 vCPUs (AMD EPYC).", "CCSD(T) in a triple-zeta basis, and MP2 in a quadruple-zeta one, in the DFT code (21 atoms): 268 s on 32 vCPUs (AMD EPYC).", "PBE0 single points without and with spin–orbit coupling, in the DFT code, 2 runs (9 to 12 atoms): 4 to 9 s each on 4 vCPUs (AMD EPYC).", "CCSD(T) in a triple-zeta basis, and MP2 in a quadruple-zeta one, in the DFT code (12 atoms): 39 s on 16 vCPUs (AMD EPYC).", "CCSD(T) in a triple-zeta basis, and MP2 in a quadruple-zeta one, in the DFT code (9 atoms): 7 s on 8 vCPUs (AMD EPYC).", "search for the saddle point, with the learned potential OrbMol-v2 (21 atoms): 489 s on 4 vCPUs (AMD EPYC).", "PBE0-D3(BJ) saddle search and vibrations, in the DFT code (21 atoms): 416 s on 8 vCPUs (AMD EPYC).", "ωB97M-V saddle search, relaxations and vibrations, in the DFT code (21 atoms): 1,650 s on 16 vCPUs (AMD EPYC)."]}